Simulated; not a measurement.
{"material": "amorphous P₀.₈Hf₀.₂O₁.₇₅N₀.₄₄ on GaN", "family": "amorphous insulators on GaN and silicon carbide", "design": {"channel": "GaN", "host": "P", "guest": "Hf", "share": 0.2, "nitrogen": 0.2}, "what": "one cell of amorphous P₀.₈Hf₀.₂O₁.₇₅N₀.₄₄", "formula": "Hf7N16O60P28", "method": "Quenched from the melt with the learned potential PET-MAD, which also gave the vibrations, and relaxed with its cell in r²SCAN (our DFT code). The gap with vibrations is from one snapshot, so its difference from the gap at rest is noisy. A gap is at Γ. It passes over one filled level for every 20 anions, and up to as many empty ones that are spread over fewer than ten atoms. The optical permittivity is from r²SCAN in VASP.", "check_against_measurements": {"summary": "Barriers for holes were compared with 18 photoemission values from three groups, mostly of simple oxides on GaN. A change of insulator within one group's values was 0.63 eV off, against 1.03 eV for predicting no change, but among the metal oxides alone it was hardly better than predicting no change. Barriers for electrons failed the same check (1.6 eV off, no better than no change), and oxynitrides, the interface's own dipole and the other properties are unchecked.", "properties": {"barrier for holes": {"bar": "missed, with an error in a change of 0.63 eV, where 0.5 was allowed and predicting no change gives 1.03", "least_change_taken_as_resolved": "0.65 eV"}}, "failed": {"barrier for electrons": "an error in a change of 1.63 eV, against a bar of 0.50 and 1.60 for predicting no change"}}, "known_limit": "Against 12 measured cases on GaN and SiC, ten of this method's conduction edges were within about 0.8 eV, as often high as low. MgO's was about 3 eV too low, and that of an oxide of Al and Ti 1.5 eV too high. So a change in the barrier for electrons between insulators was no better than predicting none.", "caveats": ["By our own rule, a cell is partly crystallised if its cations' strongest Bragg peak is over half a perfect crystal's. Glassy ones have 0.15 to 0.4 of it, and some lie between.", "The hybrid's gaps of these glasses can miss those of real films by about 2 eV either way. Silica's is 9.9 eV against a measured 8.9 (Afanas'ev and Stesmans, 2000), and MgO's barriers on GaN are 2.3 eV for holes and 0.1 for electrons, against a measured 1.2 and 2.8 (Supardan and colleagues, 2019)."], "quench_ps": 13.8, "partly_crystallised": false, "density_g_cm3": 2.995, "optical_permittivity_zz": 2.414, "gap_ev": {"r2scan": 5.114, "hse06": 6.205, "dielectric_dependent_pbe0": 8.584, "dielectric_dependent_pbe0_with_vibrations": 8.221}, "cations": {"Hf": {"anions_around": 5.857, "median_bond_angstrom": 2.081}, "P": {"anions_around": 4.036, "median_bond_angstrom": 1.573}}, "largest_force_left_ev_angstrom": 0.058, "structure_from_learned_potential": {"lattice_angstrom": [[12.197, 0.0, 0.0], [0.0, 12.197, 0.0], [0.0, 0.0, 12.197]], "sites_fractional": [["Hf", 0.6891, 0.9243, 0.1493], ["N", 0.9563, 0.8202, 0.2979], ["N", 0.0396, 0.0193, 0.7081], ["O", 0.3493, 0.6724, 0.806], ["P", 0.8952, 0.929, 0.2419], ["P", 0.8129, 0.3184, 0.193], ["P", 0.0832, 0.2428, 0.596], ["N", 0.9684, 0.9215, 0.4921], ["O", 0.0158, 0.4908, 0.2886], ["O", 0.3981, 0.8347, 0.9257], ["O", 0.4591, 0.783, 0.3504], ["N", 0.3524, 0.177, 0.3386], ["P", 0.5818, 0.6629, 0.6612], ["O", 0.5536, 0.2143, 0.2601], ["P", 0.4921, 0.9298, 0.9528], ["O", 0.8539, 0.9404, 0.8121], ["O", 0.2367, 0.0036, 0.365], ["O", 0.4194, 0.8531, 0.722], ["O", 0.1106, 0.7037, 0.6372], ["O", 0.7704, 0.4714, 0.5166], ["O", 0.9538, 0.5686, 0.6278], ["O", 0.1489, 0.9942, 0.5457], ["N", 0.133, 0.3281, 0.5193], ["O", 0.9387, 0.3266, 0.8758], ["N", 0.5895, 0.7417, 0.7614], ["O", 0.3513, 0.0168, 0.1968], ["P", 0.1966, 0.4353, 0.4869], ["O", 0.0797, 0.7018, 0.8963], ["P", 0.3291, 0.0645, 0.0721], ["O", 0.7985, 0.4304, 0.7177], ["P", 0.206, 0.4386, 0.0399], ["N", 0.5104, 0.2641, 0.0572], ["O", 0.6615, 0.5543, 0.2078], ["O", 0.4858, 0.586, 0.6396], ["P", 0.6539, 0.846, 0.5449], ["P", 0.3445, 0.0521, 0.3201], ["O", 0.5988, 0.9173, 0.641], ["Hf", 0.1819, 0.6522, 0.7796], ["Hf", 0.9728, 0.6505, 0.2436], ["O", 0.0797, 0.2042, 0.1918], ["N", 0.9932, 0.6945, 0.4564], ["O", 0.2277, 0.8255, 0.7948], ["N", 0.0014, 0.2926, 0.6889], ["Hf", 0.9687, 0.4618, 0.7659], ["O", 0.2109, 0.0299, 0.0456], ["O", 0.839, 0.6481, 0.1343], ["P", 0.0609, 0.6041, 0.9746], ["Hf", 0.4756, 0.4546, 0.5317], ["O", 0.689, 0.5901, 0.6636], ["O", 0.7814, 0.9552, 0.2925], ["O", 0.1262, 0.5414, 0.5199], ["P", 0.1422, 0.5061, 0.2777], ["P", 0.7199, 0.4662, 0.6308], ["O", 0.3085, 0.4469, 0.5483], ["P", 0.9737, 0.1355, 0.1828], ["O", 0.6415, 0.0953, 0.1142], ["N", 0.5584, 0.9519, 0.8429], ["P", 0.1464, 0.0915, 0.762], ["N", 0.2196, 0.4465, 0.3608], ["O", 0.1485, 0.6305, 0.2647], ["O", 0.5876, 0.7326, 0.5499], ["O", 0.7016, 0.2879, 0.1282], ["P", 0.7381, 0.6539, 0.2063], ["P", 0.3458, 0.7987, 0.813], ["O", 0.3364, 0.4018, 0.0377], ["O", 0.5641, 0.9388, 0.2517], ["O", 0.3154, 0.8743, 0.5179], ["O", 0.1464, 0.3383, 0.9981], ["O", 0.0233, 0.1459, 0.529], ["P", 0.0405, 0.6305, 0.5611], ["P", 0.0078, 0.8218, 0.4221], ["N", 0.979, 0.0277, 0.2501], ["O", 0.9714, 0.5339, 0.9184], ["O", 0.141, 0.8351, 0.4105], ["O", 0.8667, 0.2032, 0.2221], ["O", 0.5624, 0.5264, 0.4239], ["P", 0.9762, 0.2327, 0.806], ["O", 0.61, 0.4031, 0.6229], ["P", 0.5125, 0.889, 0.3521], ["Hf", 0.1262, 0.1763, 0.0287], ["O", 0.5704, 0.8802, 0.0361], ["P", 0.4427, 0.2629, 0.3134], ["N", 0.0818, 0.1664, 0.854], ["P", 0.6001, 0.2096, 0.1334], ["O", 0.798, 0.6348, 0.3249], ["O", 0.6057, 0.9051, 0.4433], ["N", 0.1833, 0.5461, 0.9742], ["O", 0.1226, 0.5039, 0.7528], ["P", 0.5499, 0.8661, 0.7499], ["O", 0.771, 0.8313, 0.5509], ["O", 0.4368, 0.9937, 0.3853], ["P", 0.3911, 0.2959, 0.0922], ["O", 0.4739, 0.3284, 0.4127], ["O", 0.9678, 0.1234, 0.0557], ["O", 0.8774, 0.0378, 0.6193], ["N", 0.4253, 0.0308, 0.9988], ["O", 0.1749, 0.1768, 0.663], ["O", 0.032, 0.6426, 0.088], ["N", 0.3055, 0.1974, 0.0813], ["Hf", 0.7081, 0.4978, 0.3637], ["O", 0.856, 0.8987, 0.1233], ["O", 0.8815, 0.1449, 0.7961], ["P", 0.0105, 0.0158, 0.5684], ["O", 0.7663, 0.3566, 0.3047], ["O", 0.8793, 0.3924, 0.1279], ["O", 0.6787, 0.7615, 0.1971], ["P", 0.217, 0.9197, 0.4696], ["O", 0.1809, 0.4467, 0.1648], ["O", 0.3983, 0.3403, 0.2181], ["P", 0.9029, 0.0247, 0.7442], ["O", 0.2472, 0.0428, 0.8023]]}, "structure_after_r2scan": {"lattice_angstrom": [[12.36, 0.432, -0.418], [0.432, 12.111, -0.041], [-0.418, -0.041, 12.254]], "sites_fractional": [["Hf", 0.6893, 0.9279, 0.1439], ["N", 0.9578, 0.8187, 0.2957], ["N", 0.0572, 0.0199, 0.7044], ["O", 0.3456, 0.6652, 0.8163], ["P", 0.8976, 0.931, 0.2343], ["P", 0.8034, 0.3213, 0.1971], ["P", 0.0964, 0.2407, 0.5978], ["N", 0.9783, 0.9252, 0.4879], ["O", 0.0167, 0.488, 0.2839], ["O", 0.4037, 0.8299, 0.9297], ["O", 0.5085, 0.7668, 0.3327], ["N", 0.3642, 0.1625, 0.3382], ["P", 0.58, 0.6681, 0.6557], ["O", 0.556, 0.2053, 0.2648], ["P", 0.4844, 0.933, 0.9466], ["O", 0.8821, 0.9457, 0.8011], ["O", 0.2408, 0.0042, 0.368], ["O", 0.3844, 0.8467, 0.7242], ["O", 0.1128, 0.699, 0.6523], ["O", 0.7593, 0.5006, 0.5162], ["O", 0.9625, 0.569, 0.6208], ["O", 0.1616, 0.9841, 0.546], ["N", 0.1462, 0.3236, 0.5262], ["O", 0.9515, 0.3304, 0.8685], ["N", 0.5709, 0.7504, 0.7529], ["O", 0.3395, 0.0052, 0.1961], ["P", 0.2056, 0.4285, 0.495], ["O", 0.0607, 0.7099, 0.8956], ["P", 0.3215, 0.0625, 0.0741], ["O", 0.8118, 0.4276, 0.7056], ["P", 0.1963, 0.4425, 0.0463], ["N", 0.4975, 0.2633, 0.0638], ["O", 0.6543, 0.5632, 0.2007], ["O", 0.4891, 0.5964, 0.616], ["P", 0.6417, 0.8598, 0.5622], ["P", 0.3458, 0.0392, 0.3194], ["O", 0.5403, 0.9179, 0.624], ["Hf", 0.178, 0.6474, 0.8025], ["Hf", 0.9654, 0.6498, 0.2396], ["O", 0.0764, 0.2, 0.1967], ["N", 0.0061, 0.6979, 0.4595], ["O", 0.2156, 0.8203, 0.8244], ["N", 0.0134, 0.2939, 0.6845], ["Hf", 0.9747, 0.4657, 0.7619], ["O", 0.2051, 0.0346, 0.0392], ["O", 0.8302, 0.6361, 0.129], ["P", 0.0452, 0.615, 0.9739], ["Hf", 0.4797, 0.4526, 0.5229], ["O", 0.6834, 0.5875, 0.6849], ["O", 0.7893, 0.9664, 0.2846], ["O", 0.139, 0.5379, 0.5325], ["P", 0.1405, 0.5026, 0.2824], ["P", 0.7221, 0.4731, 0.6282], ["O", 0.3205, 0.434, 0.5538], ["P", 0.9726, 0.1367, 0.1786], ["O", 0.643, 0.0972, 0.1119], ["N", 0.5227, 0.9605, 0.8293], ["P", 0.1613, 0.0854, 0.7669], ["N", 0.2193, 0.4397, 0.3689], ["O", 0.1403, 0.6276, 0.2697], ["O", 0.6096, 0.7335, 0.5497], ["O", 0.6874, 0.2902, 0.141], ["P", 0.7348, 0.6533, 0.1995], ["P", 0.3351, 0.7925, 0.8247], ["O", 0.3242, 0.401, 0.0436], ["O", 0.5714, 0.9478, 0.2507], ["O", 0.3245, 0.8539, 0.5059], ["O", 0.1343, 0.3463, 0.0036], ["O", 0.0373, 0.1471, 0.5259], ["P", 0.0495, 0.6297, 0.5669], ["P", 0.017, 0.8222, 0.4194], ["N", 0.9824, 0.0225, 0.2368], ["O", 0.9633, 0.5419, 0.9132], ["O", 0.1449, 0.8355, 0.4001], ["O", 0.8675, 0.2056, 0.224], ["O", 0.5502, 0.513, 0.4054], ["P", 0.9888, 0.2353, 0.7983], ["O", 0.6207, 0.4055, 0.6135], ["P", 0.534, 0.8815, 0.343], ["Hf", 0.1168, 0.1842, 0.0324], ["O", 0.5816, 0.8872, 0.0185], ["P", 0.4458, 0.2504, 0.3189], ["N", 0.0953, 0.1644, 0.8543], ["P", 0.5944, 0.2097, 0.1396], ["O", 0.7961, 0.6357, 0.3196], ["O", 0.6203, 0.9047, 0.4437], ["N", 0.1713, 0.5541, 0.983], ["O", 0.1253, 0.5008, 0.7644], ["P", 0.5116, 0.8708, 0.7388], ["O", 0.7481, 0.8743, 0.6133], ["O", 0.436, 0.9642, 0.3802], ["P", 0.381, 0.2925, 0.1006], ["O", 0.4778, 0.3124, 0.4207], ["O", 0.9616, 0.1358, 0.0513], ["O", 0.8947, 0.0489, 0.6098], ["N", 0.4184, 0.0273, 0.0079], ["O", 0.1876, 0.1691, 0.6703], ["O", 0.0169, 0.6545, 0.0857], ["N", 0.2979, 0.1969, 0.0887], ["Hf", 0.6974, 0.5082, 0.3587], ["O", 0.8527, 0.8951, 0.118], ["O", 0.897, 0.1518, 0.7852], ["P", 0.0243, 0.0179, 0.5648], ["O", 0.7678, 0.3649, 0.3096], ["O", 0.8566, 0.3928, 0.1266], ["O", 0.68, 0.767, 0.1858], ["P", 0.2245, 0.9123, 0.464], ["O", 0.1815, 0.4467, 0.1709], ["O", 0.3924, 0.3336, 0.2269], ["P", 0.9225, 0.0294, 0.7346], ["O", 0.2628, 0.0301, 0.8097]]}, "run_times": ["r²SCAN and HSE06 on the channel's crystal in our DFT code (4 atoms): 11 s on 16 vCPUs (Intel Xeon).", "melt, quench and vibrations of the glass with PET-MAD, 6 runs (111 atoms): 1,717 to 2,786 s each on 4 vCPUs (AMD EPYC).", "r²SCAN relaxation of the glass in our DFT code, 4 runs (111 atoms): 376 to 580 s each on 16 vCPUs (AMD EPYC).", "levels of the glass in our DFT code, once with HSE06 and twice with dielectric-dependent PBE0, 4 runs (111 atoms): 298 to 375 s each on 16 vCPUs (AMD EPYC, Intel Xeon).", "r²SCAN relaxation of the glass in our DFT code, with no result, 2 runs: 558 to 807 s each on 16 vCPUs (AMD EPYC).", "melt and quench of the insulator on the channel with PET-MAD, 10 runs (291 atoms): 1,017 to 2,329 s each on 16 vCPUs (AMD EPYC).", "r²SCAN relaxation of the stack in our DFT code, 10 runs (381 atoms): 634 to 2,368 s each on 16 vCPUs (Intel Xeon)."]}